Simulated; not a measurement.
{"material": "amorphous P₀.₉Er₀.₁O₂.₄ on Si", "family": "amorphous insulators on silicon, germanium and other cubic channels", "design": {"channel": "Si", "host": "P", "guest": "Er", "share": 0.1, "nitrogen": 0}, "what": "one periodic stack of amorphous P₀.₉Er₀.₁O₂.₄ and Si(001), with two interfaces", "formula": "Er4O102P32Si88", "method": "A stack is periodic, with two abrupt interfaces on Si(001), and has no native oxide, interlayer, hydrogen or fixed charge. The insulator has just enough extra anions to take the electrons of the faces' cut bonds. The insulator was melted and quenched between the faces by the learned potential PET-MAD, with every mass set to 25 u, under restraints that keep the channel whole, its back bonds free of anions, the anions apart and the film unpolarised. Then r²SCAN relaxed it for up to about eight steps at one k-point, with the channel's inner planes held, and lined up the two sides by the potentials at their atoms. The insulator's edges are medians over 6 cells of the glass alone, which PET-MAD quenched and r²SCAN relaxed. They are from PBE0 with 1/ε∞ of exact exchange, in one snapshot of PET-MAD's zero-point and 300 K vibrations. The channel's edges are HSE06's at r²SCAN's lattice, with the valence edge raised as spin–orbit coupling raises r²SCAN's. The code is our DFT code, but for the channel's lattice and spin–orbit shift and the glass's ε∞, which are VASP's.", "check_against_measurements": {"summary": "This method failed its check, against internal photoemission from one group on 12 channels and photoemission from seven groups on silicon. Between channels, a change in the insulator's conduction edge over the channel's valence edge was 0.68 eV off (root mean square), where 0.5 was allowed and predicting no change gives 0.70. A change of insulator was 0.69 eV off for electrons, against 0.64, and 0.87 for holes, against 0.92. Without silica, both were about twice as far off as predicting no change. Against internal photoemission, the conduction edges of insulators other than silica lay 0.5 eV too low on silicon, on average, and 0.5 eV too high on germanium. Barriers for holes were 0.7 eV too high on average, and Al₂O₃'s and HfO₂'s on silicon 0.9 to 2.3 eV too high. Nine of the alloy channels weren't compared, SiGe among them. The channel's gap, which the barrier for electrons subtracts, is unchecked, as are the density, the permittivity and the bonds.", "properties": {}}, "known_limit": "Where our DFT code holds a lanthanide's 4f shell in the core, it uses pslibrary's PAW files with an added f projector. That projector was set by agreement with VASP, so a repeat in VASP isn't wholly independent.", "caveats": ["The potential feels no long-range field, and it sets where the ions near the interface end up, and so the interface's dipole. Melting eight pairs again in r²SCAN moved their mean barriers by up to 0.7 eV, and the standard errors leave that out.", "A stack has a gap if r²SCAN gives it over 0.3 eV at its one k-point. The others are averaged in, and the mean is unsound if they are the majority.", "The learned potential treated Er as Y. DFT has Er with its 4f shell in the core, so the edges leave out any 4f levels.", "By our own rule, a cell is partly crystallised if its cations' strongest Bragg peak is over half a perfect crystal's. Glassy ones have 0.15 to 0.4 of it, and some lie between.", "The hybrid's gaps of these glasses can miss those of real films by about 2 eV either way. Silica's is 9.9 eV against a measured 8.9 (Afanas'ev and Stesmans, 2000)."], "this_stack": {"electron_barrier_ev": null, "hole_barrier_ev": null, "r2scan_gap_at_one_k_point_ev": 0.122}, "mean_of_all_stacks": {"electron_barrier_ev": null, "hole_barrier_ev": null, "percent_with_a_gap": 20.0}, "partly_crystallised": false, "strongest_bragg_peak_of_the_cations": 0.254, "mean_atom_of_the_channel_faces": {"bonds_to_insulator_anions": 2.188, "bonds_to_insulator_cations": 0.0, "bonds_along_the_face": 0.0, "share_with_under_four_bonds": 0.0}, "largest_force_left_ev_angstrom": 0.117, "quench_ps": 14.4, "structure_from_learned_potential": {"lattice_angstrom": [[10.88, 0.0, 0.0], [0.0, 10.88, 0.0], [0.0, 0.0, 35.849]], "sites_fractional": [["Si", 0.0437, 0.0055, 0.3786], ["Si", 0.2292, 0.2287, 0.3763], ["Si", 0.0211, 0.5172, 0.3755], ["Si", 0.2233, 0.7264, 0.3765], ["Si", 0.521, 0.0858, 0.4007], ["Si", 0.753, 0.2308, 0.3782], ["Si", 0.5198, 0.5084, 0.3783], ["Si", 0.6996, 0.738, 0.3803], ["Si", 0.1227, 0.3704, 0.3388], ["Si", 0.3897, 0.1186, 0.3457], ["Si", 0.1337, 0.8712, 0.3364], ["Si", 0.3736, 0.6166, 0.3426], ["Si", 0.6368, 0.3727, 0.3418], ["Si", 0.8867, 0.1118, 0.3434], ["Si", 0.6162, 0.8755, 0.3376], ["Si", 0.8659, 0.6334, 0.3457], ["Si", 0.9964, 0.2447, 0.3031], ["Si", 0.2612, 0.0028, 0.3034], ["Si", 0.9937, 0.7491, 0.3038], ["Si", 0.2493, 0.4979, 0.303], ["Si", 0.5032, 0.2505, 0.305], ["Si", 0.751, 0.9984, 0.3041], ["Si", 0.4935, 0.7466, 0.3032], ["Si", 0.754, 0.5039, 0.3043], ["Si", 0.125, 0.125, 0.2655], ["Si", 0.375, 0.375, 0.2655], ["Si", 0.125, 0.625, 0.2655], ["Si", 0.375, 0.875, 0.2655], ["Si", 0.625, 0.125, 0.2655], ["Si", 0.875, 0.375, 0.2655], ["Si", 0.625, 0.625, 0.2655], ["Si", 0.875, 0.875, 0.2655], ["Si", 0.0, 0.0, 0.2276], ["Si", 0.25, 0.25, 0.2276], ["Si", 0.0, 0.5, 0.2276], ["Si", 0.25, 0.75, 0.2276], ["Si", 0.5, 0.0, 0.2276], ["Si", 0.75, 0.25, 0.2276], ["Si", 0.5, 0.5, 0.2276], ["Si", 0.75, 0.75, 0.2276], ["Si", 0.125, 0.375, 0.1897], ["Si", 0.375, 0.125, 0.1897], ["Si", 0.125, 0.875, 0.1897], ["Si", 0.375, 0.625, 0.1897], ["Si", 0.625, 0.375, 0.1897], ["Si", 0.875, 0.125, 0.1897], ["Si", 0.625, 0.875, 0.1897], ["Si", 0.875, 0.625, 0.1897], ["Si", 0.0, 0.25, 0.1517], ["Si", 0.25, 0.0, 0.1517], ["Si", 0.0, 0.75, 0.1517], ["Si", 0.25, 0.5, 0.1517], ["Si", 0.5, 0.25, 0.1517], ["Si", 0.75, 0.0, 0.1517], ["Si", 0.5, 0.75, 0.1517], ["Si", 0.75, 0.5, 0.1517], ["Si", 0.125, 0.125, 0.1138], ["Si", 0.375, 0.375, 0.1138], ["Si", 0.125, 0.625, 0.1138], ["Si", 0.375, 0.875, 0.1138], ["Si", 0.625, 0.125, 0.1138], ["Si", 0.875, 0.375, 0.1138], ["Si", 0.625, 0.625, 0.1138], ["Si", 0.875, 0.875, 0.1138], ["Si", 0.0056, 0.997, 0.0749], ["Si", 0.2519, 0.2448, 0.0779], ["Si", 0.0023, 0.5027, 0.0768], ["Si", 0.2437, 0.7538, 0.0746], ["Si", 0.5065, 0.0014, 0.0742], ["Si", 0.7437, 0.2528, 0.0754], ["Si", 0.5027, 0.5, 0.0745], ["Si", 0.7547, 0.7505, 0.0743], ["Si", 0.1302, 0.3733, 0.0427], ["Si", 0.3723, 0.1247, 0.0388], ["Si", 0.1256, 0.8782, 0.0328], ["Si", 0.3714, 0.6264, 0.0385], ["Si", 0.622, 0.3714, 0.0338], ["Si", 0.891, 0.1431, 0.0435], ["Si", 0.6444, 0.8857, 0.0345], ["Si", 0.888, 0.6299, 0.0371], ["Si", 0.9925, 0.2757, 0.0027], ["Si", 0.2802, 0.9867, 0.9946], ["Si", 0.99, 0.7542, 0.9891], ["Si", 0.2704, 0.4687, 0.0028], ["Si", 0.4702, 0.2584, 0.9972], ["Si", 0.7668, 0.9461, 0.9784], ["Si", 0.4843, 0.7764, 0.0057], ["Si", 0.7825, 0.4781, 0.0025], ["P", 0.1249, 0.8765, 0.7492], ["P", 0.1408, 0.8614, 0.4426], ["O", 0.4584, 0.3403, 0.8756], ["P", 0.8263, 0.6024, 0.932], ["P", 0.9556, 0.2119, 0.6982], ["O", 0.894, 0.8707, 0.9818], ["O", 0.6586, 0.1078, 0.7502], ["O", 0.8613, 0.1538, 0.7285], ["O", 0.4614, 0.0731, 0.8697], ["O", 0.8156, 0.9826, 0.7974], ["O", 0.2312, 0.8549, 0.8398], ["O", 0.6546, 0.0359, 0.6838], ["O", 0.7885, 0.0905, 0.9679], ["O", 0.7789, 0.2548, 0.786], ["O", 0.2394, 0.2512, 0.8825], ["P", 0.8263, 0.971, 0.4832], ["P", 0.1828, 0.6294, 0.9408], ["O", 0.7155, 0.818, 0.4191], ["O", 0.1248, 0.9564, 0.8904], ["O", 0.0396, 0.9076, 0.4137], ["O", 0.6227, 0.4129, 0.799], ["O", 0.8758, 0.0361, 0.4509], ["O", 0.4611, 0.5426, 0.8291], ["O", 0.1338, 0.1207, 0.3893], ["O", 0.3285, 0.6634, 0.9486], ["O", 0.8437, 0.7657, 0.8118], ["O", 0.7515, 0.3266, 0.8531], ["O", 0.1817, 0.509, 0.9675], ["O", 0.0577, 0.733, 0.8699], ["O", 0.5294, 0.9595, 0.4247], ["P", 0.9027, 0.0439, 0.568], ["O", 0.9798, 0.5145, 0.6649], ["O", 0.283, 0.1241, 0.7091], ["O", 0.6818, 0.94, 0.477], ["O", 0.2551, 0.6325, 0.8202], ["O", 0.4226, 0.7858, 0.8058], ["O", 0.6455, 0.8808, 0.7399], ["P", 0.7493, 0.8475, 0.9027], ["P", 0.5778, 0.1192, 0.6526], ["O", 0.6222, 0.6448, 0.7879], ["P", 0.6094, 0.8612, 0.4473], ["O", 0.8319, 0.0291, 0.5214], ["O", 0.6822, 0.8943, 0.9421], ["O", 0.7509, 0.3226, 0.5838], ["Er", 0.4995, 0.0145, 0.9256], ["O", 0.9602, 0.3962, 0.6038], ["O", 0.0654, 0.1168, 0.7069], ["O", 0.7343, 0.2922, 0.9369], ["P", 0.3359, 0.5149, 0.8083], ["O", 0.3879, 0.3459, 0.4755], ["O", 0.8145, 0.2904, 0.4166], ["P", 0.2897, 0.7701, 0.8104], ["O", 0.1252, 0.6175, 0.3863], ["O", 0.6803, 0.0978, 0.9052], ["O", 0.7597, 0.5159, 0.4196], ["O", 0.1577, 0.2457, 0.7591], ["P", 0.1697, 0.1325, 0.736], ["O", 0.0135, 0.927, 0.8311], ["O", 0.7967, 0.0496, 0.5928], ["P", 0.8967, 0.5074, 0.6333], ["O", 0.4695, 0.4299, 0.4142], ["O", 0.8751, 0.8304, 0.4865], ["O", 0.3739, 0.3721, 0.9868], ["P", 0.3385, 0.3036, 0.8584], ["P", 0.4771, 0.1125, 0.8301], ["P", 0.6125, 0.0006, 0.7242], ["O", 0.5058, 0.1744, 0.9626], ["O", 0.5371, 0.7047, 0.9684], ["O", 0.4914, 0.0124, 0.8025], ["P", 0.096, 0.8586, 0.8625], ["O", 0.5923, 0.6364, 0.3862], ["P", 0.8887, 0.3399, 0.5717], ["O", 0.2774, 0.414, 0.8353], ["O", 0.2794, 0.3052, 0.4128], ["O", 0.9924, 0.8654, 0.7657], ["O", 0.1689, 0.0162, 0.7618], ["O", 0.6971, 0.3222, 0.7211], ["O", 0.7444, 0.7034, 0.9131], ["O", 0.2411, 0.7963, 0.4172], ["P", 0.9541, 0.4753, 0.5037], ["O", 0.0946, 0.4849, 0.759], ["O", 0.3684, 0.2091, 0.8241], ["O", 0.5576, 0.4007, 0.616], ["P", 0.6792, 0.3529, 0.6226], ["O", 0.2641, 0.041, 0.9533], ["Er", 0.6406, 0.8442, 0.8063], ["P", 0.4018, 0.3227, 0.4363], ["O", 0.8479, 0.5036, 0.9046], ["O", 0.6747, 0.2177, 0.6427], ["O", 0.1897, 0.953, 0.4677], ["O", 0.9202, 0.205, 0.6597], ["O", 0.5058, 0.5772, 0.9122], ["O", 0.8744, 0.8956, 0.9014], ["O", 0.9081, 0.1603, 0.911], ["P", 0.6899, 0.3002, 0.8177], ["O", 0.44, 0.2439, 0.7483], ["O", 0.6606, 0.1198, 0.3898], ["O", 0.0696, 0.2146, 0.9707], ["O", 0.8786, 0.445, 0.5397], ["O", 0.8919, 0.3817, 0.9914], ["O", 0.1358, 0.8584, 0.7096], ["P", 0.1187, 0.3944, 0.7303], ["O", 0.6706, 0.5585, 0.8521], ["O", 0.5192, 0.0447, 0.6246], ["O", 0.0835, 0.4463, 0.5014], ["O", 0.7349, 0.546, 0.9627], ["P", 0.4595, 0.6899, 0.9313], ["Er", 0.6439, 0.4258, 0.9001], ["P", 0.9861, 0.7452, 0.498], ["O", 0.4815, 0.1945, 0.6791], ["O", 0.9807, 0.4476, 0.4148], ["P", 0.6016, 0.5492, 0.8167], ["O", 0.8494, 0.6019, 0.6081], ["O", 0.215, 0.7944, 0.7732], ["O", 0.4531, 0.8111, 0.9114], ["P", 0.421, 0.1612, 0.7174], ["O", 0.9856, 0.3336, 0.7186], ["O", 0.939, 0.2263, 0.5544], ["P", 0.7451, 0.2233, 0.7436], ["P", 0.7796, 0.164, 0.9272], ["O", 0.4761, 0.2018, 0.4262], ["O", 0.3483, 0.4898, 0.7691], ["O", 0.0694, 0.7466, 0.4607], ["P", 0.9089, 0.8832, 0.8035], ["O", 0.0504, 0.7697, 0.5323], ["O", 0.4007, 0.8911, 0.9889], ["O", 0.9185, 0.6146, 0.4938], ["O", 0.5334, 0.7629, 0.4615], ["O", 0.8684, 0.404, 0.4736], ["Er", 0.1111, 0.1336, 0.9184], ["O", 0.4697, 0.0214, 0.7235], ["O", 0.9334, 0.6598, 0.9524], ["O", 0.5958, 0.1956, 0.8227], ["P", 0.8487, 0.4218, 0.4308], ["O", 0.2071, 0.3762, 0.7003], ["O", 0.776, 0.4196, 0.6465], ["O", 0.1305, 0.7332, 0.9705], ["O", 0.6611, 0.8623, 0.8705]]}, "structure_after_r2scan": {"lattice_angstrom": [[10.88, 0.0, 0.0], [0.0, 10.88, 0.0], [0.0, 0.0, 35.849]], "sites_fractional": [["Si", 0.0381, 0.0108, 0.3796], ["Si", 0.2233, 0.2321, 0.3765], ["Si", 0.0174, 0.5145, 0.3759], ["Si", 0.2132, 0.7274, 0.3796], ["Si", 0.507, 0.0901, 0.4], ["Si", 0.7424, 0.2349, 0.3788], ["Si", 0.5125, 0.5041, 0.378], ["Si", 0.6965, 0.7294, 0.3821], ["Si", 0.1195, 0.3717, 0.3382], ["Si", 0.3828, 0.1225, 0.3448], ["Si", 0.1285, 0.8725, 0.3385], ["Si", 0.3659, 0.6183, 0.3449], ["Si", 0.6317, 0.3742, 0.341], ["Si", 0.8825, 0.1169, 0.3452], ["Si", 0.627, 0.8634, 0.3356], ["Si", 0.8639, 0.6321, 0.3454], ["Si", 0.9943, 0.2438, 0.3032], ["Si", 0.2572, 0.9999, 0.3041], ["Si", 0.9933, 0.7493, 0.3041], ["Si", 0.2484, 0.4991, 0.3032], ["Si", 0.5008, 0.2502, 0.3045], ["Si", 0.7524, 0.0016, 0.3045], ["Si", 0.4883, 0.7434, 0.3038], ["Si", 0.7523, 0.5029, 0.3039], ["Si", 0.125, 0.125, 0.2655], ["Si", 0.375, 0.375, 0.2655], ["Si", 0.125, 0.625, 0.2655], ["Si", 0.375, 0.875, 0.2655], ["Si", 0.625, 0.125, 0.2655], ["Si", 0.875, 0.375, 0.2655], ["Si", 0.625, 0.625, 0.2655], ["Si", 0.875, 0.875, 0.2655], ["Si", 0.0, 0.0, 0.2276], ["Si", 0.25, 0.25, 0.2276], ["Si", 0.0, 0.5, 0.2276], ["Si", 0.25, 0.75, 0.2276], ["Si", 0.5, 0.0, 0.2276], ["Si", 0.75, 0.25, 0.2276], ["Si", 0.5, 0.5, 0.2276], ["Si", 0.75, 0.75, 0.2276], ["Si", 0.125, 0.375, 0.1897], ["Si", 0.375, 0.125, 0.1897], ["Si", 0.125, 0.875, 0.1897], ["Si", 0.375, 0.625, 0.1897], ["Si", 0.625, 0.375, 0.1897], ["Si", 0.875, 0.125, 0.1897], ["Si", 0.625, 0.875, 0.1897], ["Si", 0.875, 0.625, 0.1897], ["Si", 0.0, 0.25, 0.1517], ["Si", 0.25, 0.0, 0.1517], ["Si", 0.0, 0.75, 0.1517], ["Si", 0.25, 0.5, 0.1517], ["Si", 0.5, 0.25, 0.1517], ["Si", 0.75, 0.0, 0.1517], ["Si", 0.5, 0.75, 0.1517], ["Si", 0.75, 0.5, 0.1517], ["Si", 0.125, 0.125, 0.1138], ["Si", 0.375, 0.375, 0.1138], ["Si", 0.125, 0.625, 0.1138], ["Si", 0.375, 0.875, 0.1138], ["Si", 0.625, 0.125, 0.1138], ["Si", 0.875, 0.375, 0.1138], ["Si", 0.625, 0.625, 0.1138], ["Si", 0.875, 0.875, 0.1138], ["Si", 0.0053, 0.9943, 0.0746], ["Si", 0.2508, 0.2452, 0.0782], ["Si", 0.9999, 0.5046, 0.0772], ["Si", 0.242, 0.7535, 0.0751], ["Si", 0.5033, 0.0029, 0.0744], ["Si", 0.7414, 0.2528, 0.0752], ["Si", 0.5023, 0.4991, 0.0744], ["Si", 0.7534, 0.7501, 0.0747], ["Si", 0.1295, 0.3759, 0.0441], ["Si", 0.3656, 0.1221, 0.0387], ["Si", 0.1195, 0.8712, 0.0326], ["Si", 0.368, 0.6249, 0.0391], ["Si", 0.618, 0.3683, 0.033], ["Si", 0.896, 0.1481, 0.0442], ["Si", 0.6393, 0.8835, 0.0356], ["Si", 0.8826, 0.6276, 0.037], ["Si", 0.9938, 0.2814, 0.0028], ["Si", 0.2709, 0.9825, 0.9962], ["Si", 0.984, 0.7507, 0.9902], ["Si", 0.2679, 0.4689, 0.0032], ["Si", 0.464, 0.2544, 0.9979], ["Si", 0.7578, 0.9405, 0.9799], ["Si", 0.4783, 0.7769, 0.0071], ["Si", 0.778, 0.4764, 0.003], ["P", 0.0815, 0.8568, 0.7447], ["P", 0.1202, 0.8653, 0.4452], ["O", 0.4465, 0.3405, 0.8775], ["P", 0.817, 0.6016, 0.9325], ["P", 0.9254, 0.2197, 0.6966], ["O", 0.8869, 0.8682, 0.9826], ["O", 0.6353, 0.1082, 0.7508], ["O", 0.8396, 0.1656, 0.7301], ["O", 0.4498, 0.0735, 0.8739], ["O", 0.7867, 0.974, 0.7976], ["O", 0.211, 0.8537, 0.8342], ["O", 0.6281, 0.0381, 0.6845], ["O", 0.7761, 0.0879, 0.9719], ["O", 0.7527, 0.2577, 0.787], ["O", 0.228, 0.2527, 0.887], ["P", 0.789, 0.9732, 0.4844], ["P", 0.1776, 0.6271, 0.9411], ["O", 0.6991, 0.8151, 0.4199], ["O", 0.111, 0.9734, 0.8828], ["O", 0.0227, 0.9183, 0.4159], ["O", 0.5937, 0.411, 0.8027], ["O", 0.8408, 0.0493, 0.4548], ["O", 0.4385, 0.5504, 0.8328], ["O", 0.1304, 0.1241, 0.3911], ["O", 0.3225, 0.6619, 0.951], ["O", 0.8153, 0.7585, 0.8133], ["O", 0.7291, 0.3211, 0.8549], ["O", 0.1751, 0.5082, 0.9688], ["O", 0.0481, 0.7424, 0.8722], ["O", 0.5116, 0.9554, 0.4194], ["P", 0.8767, 0.0406, 0.5666], ["O", 0.8963, 0.5227, 0.6653], ["O", 0.2536, 0.1085, 0.7075], ["O", 0.6467, 0.9386, 0.4758], ["O", 0.2315, 0.628, 0.819], ["O", 0.39, 0.7812, 0.7954], ["O", 0.6232, 0.8817, 0.7412], ["P", 0.7388, 0.8467, 0.9027], ["P", 0.5408, 0.1112, 0.653], ["O", 0.6008, 0.6443, 0.7916], ["P", 0.5839, 0.858, 0.4448], ["O", 0.7838, 0.0173, 0.5244], ["O", 0.6738, 0.8919, 0.9433], ["O", 0.6929, 0.3236, 0.5797], ["Er", 0.4972, 0.0084, 0.9272], ["O", 0.8933, 0.4036, 0.6041], ["O", 0.033, 0.1161, 0.7013], ["O", 0.7226, 0.2906, 0.94], ["P", 0.3181, 0.5118, 0.8106], ["O", 0.3767, 0.352, 0.4757], ["O", 0.7945, 0.3, 0.4174], ["P", 0.2601, 0.7633, 0.8044], ["O", 0.1178, 0.6154, 0.3888], ["O", 0.6734, 0.0955, 0.9083], ["O", 0.7654, 0.5322, 0.4211], ["O", 0.1242, 0.2246, 0.7572], ["P", 0.1344, 0.1161, 0.7316], ["O", 0.9919, 0.9179, 0.8268], ["O", 0.783, 0.04, 0.5956], ["P", 0.8224, 0.5129, 0.6315], ["O", 0.4722, 0.4224, 0.4144], ["O", 0.8433, 0.8346, 0.4842], ["O", 0.3708, 0.3714, 0.9876], ["P", 0.3248, 0.303, 0.8617], ["P", 0.4583, 0.1076, 0.8337], ["P", 0.5884, 0.0004, 0.7249], ["O", 0.494, 0.1674, 0.9632], ["O", 0.5314, 0.7036, 0.9702], ["O", 0.4709, 0.0031, 0.8075], ["P", 0.0814, 0.8641, 0.8592], ["O", 0.5876, 0.6301, 0.3869], ["P", 0.8327, 0.3468, 0.5697], ["O", 0.2617, 0.4127, 0.8387], ["O", 0.2733, 0.3121, 0.4122], ["O", 0.9509, 0.8501, 0.7627], ["O", 0.127, 0.9974, 0.7558], ["O", 0.6647, 0.3248, 0.7228], ["O", 0.7356, 0.703, 0.9136], ["O", 0.2212, 0.7986, 0.4204], ["P", 0.9227, 0.4851, 0.5073], ["O", 0.0806, 0.4598, 0.7646], ["O", 0.3493, 0.2038, 0.8281], ["O", 0.488, 0.3727, 0.6115], ["P", 0.6157, 0.3443, 0.6178], ["O", 0.2442, 0.031, 0.9546], ["Er", 0.6167, 0.8419, 0.8062], ["P", 0.394, 0.3235, 0.4368], ["O", 0.8345, 0.5009, 0.9055], ["O", 0.6306, 0.2096, 0.6385], ["O", 0.1688, 0.9543, 0.4711], ["O", 0.8731, 0.2163, 0.6599], ["O", 0.4989, 0.5703, 0.9156], ["O", 0.8627, 0.8972, 0.9014], ["O", 0.9007, 0.1586, 0.9165], ["P", 0.6651, 0.2983, 0.8195], ["O", 0.3998, 0.2318, 0.7504], ["O", 0.6471, 0.1263, 0.3902], ["O", 0.0731, 0.2214, 0.9712], ["O", 0.8249, 0.4546, 0.5384], ["O", 0.8907, 0.3841, 0.9915], ["O", 0.0898, 0.8339, 0.7053], ["P", 0.1072, 0.3779, 0.7337], ["O", 0.6507, 0.5533, 0.8551], ["O", 0.4756, 0.0269, 0.6294], ["O", 0.0513, 0.4622, 0.5139], ["O", 0.7272, 0.5451, 0.9637], ["P", 0.4533, 0.6859, 0.9333], ["Er", 0.6347, 0.4224, 0.9022], ["P", 0.9532, 0.7532, 0.4983], ["O", 0.4516, 0.1908, 0.6809], ["O", 0.9755, 0.4385, 0.4139], ["P", 0.5789, 0.5486, 0.8201], ["O", 0.7804, 0.6086, 0.6059], ["O", 0.1675, 0.776, 0.7705], ["O", 0.4481, 0.8058, 0.9129], ["P", 0.3888, 0.1529, 0.7183], ["O", 0.974, 0.3382, 0.7148], ["O", 0.8902, 0.2373, 0.5529], ["P", 0.718, 0.2268, 0.7444], ["P", 0.7704, 0.1626, 0.9309], ["O", 0.4599, 0.1958, 0.429], ["O", 0.3397, 0.4787, 0.7723], ["O", 0.0429, 0.7524, 0.4623], ["P", 0.8801, 0.8735, 0.8023], ["O", 0.0082, 0.7832, 0.5337], ["O", 0.3957, 0.892, 0.9898], ["O", 0.8877, 0.6214, 0.4943], ["O", 0.5037, 0.7598, 0.4568], ["O", 0.863, 0.4056, 0.4735], ["Er", 0.1047, 0.1304, 0.9201], ["O", 0.4449, 0.0167, 0.7249], ["O", 0.925, 0.6581, 0.9526], ["O", 0.5746, 0.1906, 0.8234], ["P", 0.8431, 0.4272, 0.4311], ["O", 0.2016, 0.3694, 0.7051], ["O", 0.6994, 0.4245, 0.6424], ["O", 0.1231, 0.7309, 0.9701], ["O", 0.6481, 0.8619, 0.8712]]}, "definitions": "The barrier for holes is the channel's valence edge less the insulator's, and that for electrons is the insulator's conduction edge less the channel's. By our own rule, the glass's valence edge passes over one filled level for every 20 anions, which in oxides usually puts it 0.2 to 0.7 eV under the highest, and with nitrogen can put it further. Its conduction edge passes over up to as many empty levels that are spread over fewer than ten atoms.", "notes_on_the_results": {"why_null": "Most of this design's stacks have no gap, so charge can cross their interfaces and pin the line-up. The mean barriers are left null, as are those of each stack with no gap."}, "run_times": ["r²SCAN and HSE06 on the channel's crystal in our DFT code (8 atoms): 26 s on 16 vCPUs (Intel Xeon).", "melt, quench and vibrations of the glass with PET-MAD, 6 runs (109 atoms): 1,212 to 2,873 s each on 4 vCPUs (AMD EPYC, Intel Xeon).", "r²SCAN relaxation of the glass in our DFT code, 6 runs (109 atoms): 379 to 1,622 s each on 16 vCPUs (AMD EPYC, Intel Xeon).", "levels of the glass in our DFT code, once with HSE06 and twice with dielectric-dependent PBE0, 6 runs (109 atoms): 255 to 710 s each on 16 vCPUs (AMD EPYC, Intel Xeon).", "melt and quench of the insulator on the channel with PET-MAD, 10 runs (226 atoms): 521 to 1,642 s each on 16 vCPUs (AMD EPYC, Intel Xeon).", "r²SCAN relaxation of the stack in our DFT code, 10 runs (226 atoms): 182 to 463 s each on 16 vCPUs (AMD EPYC, Intel Xeon)."]}